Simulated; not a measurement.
{"material": "amorphous Co₆₂B₂₈Si₁₀", "nominal_atomic_percent": {"B": 28.0, "Co": 62.0, "Si": 10.0}, "how_its_cells_were_made": "The learned potential PET-OMat-S 1.0 cooled 4 melts of about 100 atoms (starting temperature 2500 to 2700 K) at 68 to 74 K/ps, with its pressure corrected to DFT's, to 45% of their starting temperature, and then to 300 K in a few ps. VASP, in r²SCAN at one k-point, with collinear spin from a ferromagnetic start, then relaxed each glass's atoms and volume at 0 K. So fast a quench leaves more disorder than a real glass has, and the composition may really crystallise or unmix.", "cell": "Number 4 of 4. One cell's values scatter about the glass's.", "atoms_in_the_cell": {"B": 28, "Co": 62, "Si": 10}, "structure": {"method": "A learned potential's quench, relaxed in r²SCAN by VASP.", "cubic_cell_side_angstrom": 9.752, "positions_angstrom": {"B": [[1.26, 6.81, 8.2], [4.92, 4.51, 0.75], [1.01, 3.06, 3.33], [9.1, 2.35, 8.18], [6.88, 9.32, 7.38], [1.38, 5.08, 8.79], [7.5, 6.34, 6.25], [2.36, 5.65, 1.94], [6.82, 0.94, 0.88], [0.58, 5.06, 5.54], [5.45, 8.18, 4.89], [3.49, 5.65, 3.36], [6.99, 2.05, 4.91], [1.27, 0.16, 7.4], [0.72, 1.61, 4.42], [8.34, 4.76, 6.1], [4.7, 1.14, 2.83], [3.62, 8.38, 1.39], [3.86, 8.44, 7.73], [8.48, 7.62, 0.32], [6.85, 3.44, 2.63], [5.25, 9.38, 7.83], [2.37, 8.56, 4.89], [7.42, 0.7, 6.07], [5.77, 3.15, 5.81], [4.31, 5.63, 6.93], [7.76, 2.57, 1.36], [2.46, 5.33, 4.89]], "Co": [[7.75, 2.8, 6.66], [0.04, 4.17, 7.4], [1.07, 4.63, 0.99], [2.76, 1.92, 3.43], [9.39, 6.53, 1.91], [5.94, 0.34, 4.53], [7.07, 4.12, 4.54], [7.01, 4.43, 0.78], [6.1, 6.32, 4.76], [1.14, 9.54, 3.45], [9.36, 5.96, 9.23], [7.21, 9.18, 9.41], [4.08, 3.49, 7.03], [8.71, 9.06, 1.8], [5.49, 7.37, 6.96], [5.4, 2.55, 1.31], [5.53, 9.35, 1.76], [7.22, 2.13, 9.1], [5.75, 1.38, 7.0], [5.08, 0.82, 9.41], [2.12, 0.65, 5.49], [3.25, 3.83, 2.02], [8.55, 0.55, 4.41], [4.18, 9.24, 5.96], [3.68, 6.95, 5.2], [3.14, 0.67, 1.41], [4.31, 4.56, 4.95], [0.16, 9.02, 5.89], [3.72, 9.3, 3.58], [4.96, 8.11, 9.49], [3.26, 4.44, 9.27], [9.44, 1.75, 2.53], [5.32, 4.86, 2.68], [6.72, 7.02, 0.97], [1.73, 6.87, 0.45], [9.49, 6.63, 6.79], [1.16, 1.34, 8.97], [5.28, 2.69, 3.8], [2.08, 8.17, 6.92], [6.21, 4.89, 6.78], [7.05, 1.36, 2.77], [0.37, 1.85, 6.5], [7.6, 8.3, 5.78], [9.3, 3.13, 0.21], [2.19, 5.37, 6.87], [4.02, 6.31, 1.07], [8.67, 0.41, 7.64], [7.48, 7.1, 8.21], [5.5, 5.74, 8.93], [0.19, 8.49, 8.96], [8.87, 4.11, 2.51], [3.36, 6.7, 8.45], [2.67, 9.01, 9.26], [2.42, 7.39, 2.86], [4.93, 7.33, 2.95], [7.03, 8.25, 3.38], [3.27, 0.95, 7.62], [8.75, 5.95, 4.48], [2.0, 3.35, 5.28], [1.2, 5.01, 3.43], [9.34, 3.36, 4.79], [1.2, 6.97, 4.94]], "Si": [[8.99, 0.86, 0.25], [5.47, 3.36, 8.72], [1.99, 3.09, 7.7], [7.79, 4.5, 8.39], [4.02, 1.8, 5.45], [1.26, 8.92, 1.32], [1.48, 2.4, 1.34], [9.26, 8.06, 3.82], [3.34, 2.22, 9.52], [7.31, 5.83, 2.79]]}}, "density": {"method": "The volume that VASP's r²SCAN gave after the learned potential's quench.", "known_error": "Against 31 measured amorphous metals it was 3% high on average, and its root-mean-square error in a change was 9%.", "g_per_cm3": 7.59}}